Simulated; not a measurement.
{"formula": "BaFe2Al3", "space_group": "Cmcm", "property": "plasma frequency and Fermi velocity", "method": {"name": "r²SCAN", "program": "The DFT code and BoltzTraP2 26.3.1", "known_error": "In our tests on 28 metals, its plasma frequencies missed the measured ones by 13% in the median and were mostly too high, most of all in the magnets Fe and FeSn, at 1.7 and 2.6 times the measured."}, "notes": ["BoltzTraP2 interpolated the bands from 368 irreducible k-points. The sums over the Fermi surface are at 300 K, without spin–orbit coupling. The plasma frequency is Drude's, unscreened. All electrons are taken to have one mean free path λ, which isn't calculated. Correlations that make electrons heavier are left out.", "These are the figures of the magnetic order that is given, and can change much with that order.", "The remaining notes are on the crystal's structure and ground state.", "r²SCAN puts the magnetic metals Cr, Fe and Co too low in energy beside many of their compounds, so one that has been made can seem unstable, most of all where that element is among its competing phases.", "r²SCAN can give a metal moments that are too large, or that the real one lacks, and can choose the wrong order."], "values": {"plasma_frequency_eV": 1.62, "rms_fermi_velocity_1e5_m_per_s": 1.81, "resistivity_times_mean_free_path_1e-16_ohm_m2": 37.4, "lowest_plasma_frequency_eV": 1.41, "highest_plasma_frequency_eV": 1.97, "resistivity_times_mean_free_path_along_best_axis_1e-16_ohm_m2": 26.1, "resistivity_times_mean_free_path_along_worst_axis_1e-16_ohm_m2": 51.0}, "structure": {"cell": {"a": 10.969, "b": 8.341, "c": 5.117}, "sites": [["Ba", "4c", 0, 0.1502, 0.25], ["Fe", "8e", 0.3022, 0, 0], ["Al", "4c", 0, 0.559, 0.25], ["Al", "8g", 0.2082, 0.7659, 0.25]], "relaxed_in": "r²SCAN", "starting_structure": "a calculated one from the Alexandria database"}, "ground_state": {"method": "r²SCAN", "program": "dft", "energy_above_hull_meV_per_atom": 71, "magnetic_order": "antiferromagnetic"}, "notes_on_the_results": {"notes": ["The plasma frequency is 1.97 eV along c, 1.41 along b and 1.41 along a, with a root mean square of 1.62. On their own k-mesh, these sums have 0.60 states per eV and atom at the Fermi level.", "The resistivity times λ is 26.1 × 10⁻¹⁶ Ω m² along c, 45.0 along a and 51.0 along b, with a harmonic mean of 37.4."]}, "run_times": {"this_property": ["r²SCAN single point with band energies, 5 runs (12 atoms, 360 k-points, spin-polarised): from 58 s (bands at 58 k-points) to 94 s (bands at 368 k-points) on 16 vCPUs (Intel Xeon), summing to 6.4 min.", "BoltzTraP2, band interpolation and Boltzmann transport, 3 runs (12 atoms, 12 bands): from 4 s (58 irreducible k-points) to 4 s (368 irreducible k-points) on 4 vCPUs (AMD EPYC), summing to 12 s.", "Together these used 1.7 vCPU-hours."]}}